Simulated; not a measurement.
{"formula": "LaIr2SnSb", "space_group": "P4/nmm", "property": "optical response and colour of a metal", "method": {"name": "r²SCAN", "program": "dft", "known_error": "In our tests on 21 metals, its reflectance near 633 nm missed the measured one by 4 percentage points in the median, but by 19 to 28 in copper, TiN and AuAl₂, and in an earlier test by 38 in VN."}, "notes": ["The spectrum is that of independent particles, without local fields or spin–orbit coupling. The free electrons' damping isn't calculated, but taken as 0.1 eV. The transitions between bands are smeared by 0.1 eV, and their lifetimes, which would smooth peaks and dips, are left out.", "A reflectance is a flat surface's at normal incidence, and the colour is that of its mirror reflection in daylight. They and ε are means over polarisations. The film is free-standing and has that mean ε, and the sunlight is AM1.5G. The sphere is far smaller than the wavelength, and a value for a range is a mean over photon energy. The dip is the lowest clear local minimum from 390 to 750 nm, and its place is only rough.", "r²SCAN misplaces the f levels of La, so the transitions from or to them are unreliable.", "The lowest plasmon is taken as the first energy at which ε₁ rises through zero with an ε₂ under 2, or under 5 if that zero is sharp. The strongest peak of energy loss can lie far higher. Over 8 eV ε₁ often grazes zero, so the plasmon can be many eV wide, and another zero could have counted. Its energy hasn't been tested against measurement."], "structure": {"origin_choice": 2, "cell": {"a": 4.434, "c": 11.035}, "sites": [["La", "2c", 0.25, 0.25, 0.2518], ["Ir", "2a", 0.75, 0.25, 0], ["Ir", "2c", 0.25, 0.25, 0.6351], ["Sn", "2b", 0.75, 0.25, 0.5], ["Sb", "2c", 0.25, 0.25, 0.8668]], "relaxed_in": "r²SCAN", "starting_structure": "a guess, made by putting other elements into another crystal's structure, and relaxing or resizing it with learned potentials"}, "values": {"unscreened_plasma_energy_of_free_electrons_eV": 3.62, "least_unscreened_plasma_energy_over_polarisations_eV": 2.65, "polarisation_of_plasmon_and_onset": "across c", "lowest_plasmon_eV": 15.69, "interband_onset_eV": null, "reflectance_percent": {"450 nm": 42, "550 nm": 42, "633 nm": 42, "650 nm": 43}, "permittivity_at_633_nm": {"ε1": 3.2, "ε2": 12}, "dip_in_reflectance": {"wavelength_nm": 580, "reflectance_percent": 40}, "interband_ε2": {"0.5 eV": 42, "0.75 eV": 32, "1 eV": 25, "1.25 eV": 22, "1.5 eV": 17, "2 eV": 12, "3 eV": 11, "5 eV": 8.1}, "colour_CIELAB": {"L*": 71, "a*": -2, "b*": 0, "C*": 2}, "sunlight_absorbed_by_an_opaque_piece_percent": 49, "daylight_through_a_10_nm_film_percent": 33, "width_of_hyperbolic_range_eV": 0.0, "absorption_of_a_small_sphere_in_water_um2_per_um3": {"400 to 700 nm": 16, "700 to 1350 nm": 7.4}, "mean_interband_ε2_from_800_to_2500_nm": 26}, "ground_state": {"method": "r²SCAN", "program": "dft", "energy_above_hull_meV_per_atom": 0, "magnetic_order": "none"}, "notes_on_the_results": {"notes": ["The free electrons' plasma energy is 3.62 eV (4.0 across c and 2.7 along c). The plasmon is given for light polarised across c, where the crystal conducts best. That polarisation's ε₁ first rises through zero at 1.04 eV, but with an ε₂ of 17 that is too damped to count as a plasmon. The lowest zero that is sharp, or has little loss, is the plasmon at 15.69 eV.", "For light polarised across c, the ε₂ of the transitions between bands is already over 1 at 0.3 eV, the lowest energy that is looked at, so no onset is given. A clear window, in which it stays under 1 just above the plasmon, is looked for only where the plasmon lies under 5 eV.", "At 633 nm, depending on the polarisation, it reflects 41% across c and 45% along c, a contrast of 4 points.", "The absorption of a small sphere of it in water has no strong, clear peak between 0.5 and 5 eV, but rises to 50 μm² per μm³ by 5 eV. The sphere's plasmon needs ε₁ near −3.5 and a small ε₂.", "From 6.33 eV to 7.33 eV, ε₁ is negative for one polarisation and positive for another, and that is the widest of several such stretches. But to count as hyperbolic it has to be larger in size than ε₂ in both, and no such range is 0.05 eV wide. Within that stretch it comes nearest at 7.16 eV, where ε is 0.64 + 8.0i across c and −1.5 + 6.8i along c."]}, "run_times": {"this_property": ["r²SCAN single point with independent-particle optics (10 atoms, 294 k-points, 147-point k-mesh for the optics, 182 bands, k·p interpolation between the k-points): 2.4 min on 4 vCPUs (AMD EPYC)."]}}